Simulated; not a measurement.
{"material": "amorphous Si₀.₈Ti₀.₂O₂ on GaN", "family": "amorphous insulators on GaN and silicon carbide", "design": {"channel": "GaN", "host": "Si", "guest": "Ti", "share": 0.2, "nitrogen": 0}, "what": "one cell of amorphous Si₀.₈Ti₀.₂O₂", "formula": "Ti8O80Si32", "method": "Quenched from the melt with the learned potential PET-MAD, which also gave the vibrations, and relaxed with its cell in r²SCAN (our DFT code). The gap with vibrations is from one snapshot, so its difference from the gap at rest is noisy. A gap is at Γ. It passes over one filled level for every 20 anions, and up to as many empty ones that are spread over fewer than ten atoms. The optical permittivity is from r²SCAN in VASP.", "check_against_measurements": {"summary": "Barriers for holes were compared with 18 photoemission values from three groups, mostly of simple oxides on GaN. A change of insulator within one group's values was 0.63 eV off, against 1.03 eV for predicting no change, but among the metal oxides alone it was hardly better than predicting no change. Barriers for electrons failed the same check (1.6 eV off, no better than no change), and oxynitrides, the interface's own dipole and the other properties are unchecked.", "properties": {"barrier for holes": {"bar": "missed, with an error in a change of 0.63 eV, where 0.5 was allowed and predicting no change gives 1.03", "least_change_taken_as_resolved": "0.65 eV"}}, "failed": {"barrier for electrons": "an error in a change of 1.63 eV, against a bar of 0.50 and 1.60 for predicting no change"}}, "known_limit": "Against 12 measured cases on GaN and SiC, ten of this method's conduction edges were within about 0.8 eV, as often high as low. MgO's was about 3 eV too low, and that of an oxide of Al and Ti 1.5 eV too high. So a change in the barrier for electrons between insulators was no better than predicting none.", "caveats": ["By our own rule, a cell is partly crystallised if its cations' strongest Bragg peak is over half a perfect crystal's. Glassy ones have 0.15 to 0.4 of it, and some lie between.", "The hybrid's gaps of these glasses can miss those of real films by about 2 eV either way. Silica's is 9.9 eV against a measured 8.9 (Afanas'ev and Stesmans, 2000), and MgO's barriers on GaN are 2.3 eV for holes and 0.1 for electrons, against a measured 1.2 and 2.8 (Supardan and colleagues, 2019)."], "quench_ps": 13.8, "partly_crystallised": false, "density_g_cm3": 2.419, "optical_permittivity_zz": 2.449, "gap_ev": {"r2scan": 4.192, "hse06": 5.515, "dielectric_dependent_pbe0": 7.973, "dielectric_dependent_pbe0_with_vibrations": 7.953}, "cations": {"Si": {"anions_around": 4.0, "median_bond_angstrom": 1.621}, "Ti": {"anions_around": 5.125, "median_bond_angstrom": 1.876}}, "largest_force_left_ev_angstrom": 0.036, "structure_from_learned_potential": {"lattice_angstrom": [[12.103, 0.0, 0.0], [0.0, 12.103, 0.0], [0.0, 0.0, 12.103]], "sites_fractional": [["Si", 0.6326, 0.2314, 0.6986], ["O", 0.5604, 0.6663, 0.8656], ["Si", 0.8786, 0.5055, 0.3959], ["O", 0.5039, 0.2828, 0.722], ["O", 0.1946, 0.3364, 0.9905], ["O", 0.2217, 0.8573, 0.5746], ["O", 0.211, 0.6864, 0.0914], ["Si", 0.3964, 0.3416, 0.4082], ["O", 0.2541, 0.2715, 0.7542], ["Si", 0.6019, 0.9701, 0.2748], ["O", 0.9782, 0.3461, 0.0459], ["O", 0.4096, 0.4738, 0.4329], ["O", 0.0637, 0.1593, 0.9609], ["O", 0.431, 0.5817, 0.7152], ["Ti", 0.8917, 0.6209, 0.9979], ["O", 0.4985, 0.2932, 0.3381], ["O", 0.5489, 0.4047, 0.0152], ["O", 0.5249, 0.1766, 0.1412], ["O", 0.6867, 0.8162, 0.7411], ["O", 0.5084, 0.6728, 0.3956], ["O", 0.7257, 0.3007, 0.6353], ["O", 0.0587, 0.3661, 0.822], ["O", 0.8408, 0.7122, 0.626], ["O", 0.3279, 0.6101, 0.2841], ["O", 0.175, 0.8603, 0.962], ["Si", 0.4265, 0.1608, 0.0516], ["Ti", 0.1944, 0.6132, 0.2201], ["O", 0.6058, 0.4844, 0.2032], ["Si", 0.9723, 0.9534, 0.4272], ["Si", 0.9379, 0.7191, 0.5343], ["Ti", 0.2114, 0.3836, 0.8431], ["O", 0.9703, 0.4446, 0.3205], ["Ti", 0.2647, 0.3243, 0.1874], ["O", 0.3159, 0.6721, 0.4891], ["O", 0.164, 0.4663, 0.1985], ["O", 0.6761, 0.1925, 0.8196], ["Si", 0.4486, 0.2003, 0.6237], ["Si", 0.8464, 0.0391, 0.2127], ["O", 0.1253, 0.7226, 0.3022], ["O", 0.5579, 0.0833, 0.3307], ["O", 0.0891, 0.8364, 0.7648], ["Si", 0.0049, 0.1399, 0.6133], ["Si", 0.3178, 0.808, 0.493], ["O", 0.9878, 0.5664, 0.1159], ["Ti", 0.4873, 0.3593, 0.885], ["O", 0.9856, 0.7471, 0.9523], ["O", 0.9303, 0.2449, 0.5804], ["O", 0.3622, 0.4269, 0.8833], ["Si", 0.1714, 0.8494, 0.3067], ["O", 0.0579, 0.7148, 0.5939], ["Si", 0.4701, 0.9152, 0.0598], ["O", 0.2892, 0.8537, 0.37], ["O", 0.7777, 0.6891, 0.9111], ["O", 0.7751, 0.9049, 0.9423], ["Si", 0.7095, 0.7267, 0.6439], ["Si", 0.5574, 0.5721, 0.7634], ["Si", 0.1534, 0.7781, 0.6613], ["Ti", 0.0097, 0.4328, 0.1737], ["Si", 0.5611, 0.2019, 0.2668], ["Si", 0.2313, 0.1513, 0.704], ["O", 0.6046, 0.8723, 0.3627], ["O", 0.979, 0.1134, 0.7451], ["Si", 0.3929, 0.6029, 0.4017], ["Si", 0.5015, 0.4722, 0.1181], ["Si", 0.772, 0.2655, 0.1563], ["O", 0.9961, 0.9646, 0.9046], ["O", 0.898, 0.0074, 0.3302], ["O", 0.8952, 0.4308, 0.6946], ["O", 0.5187, 0.926, 0.1805], ["O", 0.1797, 0.069, 0.8004], ["O", 0.8448, 0.1059, 0.9308], ["O", 0.4455, 0.8431, 0.5158], ["O", 0.9035, 0.9777, 0.1059], ["O", 0.5492, 0.8394, 0.9808], ["O", 0.4215, 0.029, 0.0175], ["O", 0.7257, 0.2476, 0.0317], ["O", 0.4493, 0.2189, 0.9362], ["O", 0.573, 0.1436, 0.6109], ["O", 0.0911, 0.9338, 0.3698], ["Si", 0.5516, 0.7883, 0.4513], ["O", 0.7766, 0.546, 0.3184], ["O", 0.1166, 0.263, 0.1683], ["Ti", 0.6854, 0.7926, 0.8885], ["Ti", 0.4552, 0.6971, 0.9747], ["O", 0.138, 0.1584, 0.6072], ["O", 0.8334, 0.4198, 0.4887], ["O", 0.9763, 0.037, 0.5321], ["O", 0.3528, 0.1134, 0.6595], ["O", 0.2547, 0.7101, 0.7094], ["O", 0.8496, 0.3105, 0.8604], ["O", 0.4746, 0.6009, 0.0806], ["O", 0.8114, 0.3935, 0.1712], ["O", 0.6843, 0.2482, 0.2543], ["O", 0.9296, 0.6148, 0.4533], ["O", 0.5881, 0.4527, 0.8063], ["O", 0.6494, 0.6115, 0.6753], ["O", 0.3672, 0.8238, 0.0577], ["Si", 0.7731, 0.2171, 0.9108], ["Si", 0.2313, 0.8164, 0.0737], ["O", 0.3188, 0.1981, 0.1207], ["O", 0.3392, 0.6605, 0.8946], ["O", 0.4005, 0.2755, 0.5255], ["O", 0.3894, 0.4154, 0.1629], ["Si", 0.0869, 0.2695, 0.0362], ["O", 0.1943, 0.8886, 0.1793], ["Si", 0.7378, 0.5085, 0.1958], ["Si", 0.0565, 0.0859, 0.8508], ["Si", 0.847, 0.3496, 0.6003], ["Si", 0.8711, 0.9854, 0.9769], ["O", 0.2147, 0.5183, 0.7725], ["O", 0.2861, 0.3143, 0.3375], ["O", 0.9158, 0.517, 0.8971], ["O", 0.9245, 0.8359, 0.4684], ["O", 0.7737, 0.5922, 0.0988], ["Si", 0.062, 0.8358, 0.8952], ["O", 0.6541, 0.7686, 0.5316], ["O", 0.7191, 0.9971, 0.2155], ["Si", 0.3116, 0.6081, 0.7722], ["Si", 0.933, 0.4075, 0.8219], ["O", 0.8625, 0.1696, 0.1845]]}, "structure_after_r2scan": {"lattice_angstrom": [[12.115, -0.236, 0.058], [-0.236, 12.077, -0.146], [0.058, -0.146, 12.026]], "sites_fractional": [["Si", 0.6312, 0.2176, 0.6976], ["O", 0.554, 0.6689, 0.86], ["Si", 0.8738, 0.4968, 0.3977], ["O", 0.5066, 0.2724, 0.7237], ["O", 0.1975, 0.3361, 0.9966], ["O", 0.2322, 0.8639, 0.5844], ["O", 0.2163, 0.6837, 0.0938], ["Si", 0.3978, 0.3467, 0.412], ["O", 0.2554, 0.2665, 0.7567], ["Si", 0.6032, 0.979, 0.2749], ["O", 0.9823, 0.3418, 0.0511], ["O", 0.4108, 0.4797, 0.441], ["O", 0.0621, 0.1561, 0.9608], ["O", 0.4231, 0.5861, 0.7054], ["Ti", 0.8857, 0.6191, 0.9981], ["O", 0.5014, 0.3027, 0.3412], ["O", 0.5554, 0.4163, 0.0056], ["O", 0.525, 0.1867, 0.1429], ["O", 0.6979, 0.8209, 0.75], ["O", 0.5181, 0.6791, 0.4072], ["O", 0.7279, 0.288, 0.6379], ["O", 0.0585, 0.3586, 0.829], ["O", 0.8398, 0.7158, 0.6217], ["O", 0.3426, 0.611, 0.286], ["O", 0.1721, 0.8567, 0.9661], ["Si", 0.4287, 0.1643, 0.0517], ["Ti", 0.208, 0.6121, 0.2248], ["O", 0.6009, 0.4905, 0.2011], ["Si", 0.9693, 0.95, 0.4232], ["Si", 0.934, 0.7211, 0.5255], ["Ti", 0.2124, 0.3797, 0.8463], ["O", 0.9621, 0.438, 0.3171], ["Ti", 0.2648, 0.3197, 0.1869], ["O", 0.32, 0.6807, 0.4897], ["O", 0.1619, 0.468, 0.2008], ["O", 0.6734, 0.1759, 0.817], ["Si", 0.4472, 0.1964, 0.6194], ["Si", 0.8507, 0.0498, 0.216], ["O", 0.1363, 0.7185, 0.3072], ["O", 0.5572, 0.0915, 0.3313], ["O", 0.0879, 0.8342, 0.7662], ["Si", 0.0027, 0.1334, 0.6139], ["Si", 0.3236, 0.8169, 0.4963], ["O", 0.9844, 0.5711, 0.115], ["Ti", 0.4862, 0.3643, 0.8793], ["O", 0.98, 0.7442, 0.9525], ["O", 0.9307, 0.2362, 0.5797], ["O", 0.363, 0.4312, 0.8847], ["Si", 0.1757, 0.8496, 0.3112], ["O", 0.0557, 0.7312, 0.5797], ["Si", 0.4735, 0.9192, 0.0575], ["O", 0.2926, 0.8633, 0.3752], ["O", 0.7708, 0.673, 0.9073], ["O", 0.7809, 0.8879, 0.9624], ["Si", 0.711, 0.7378, 0.643], ["Si", 0.5492, 0.5781, 0.7521], ["Si", 0.152, 0.7815, 0.6587], ["Ti", 0.007, 0.4417, 0.171], ["Si", 0.5621, 0.2103, 0.2694], ["Si", 0.2291, 0.1467, 0.7013], ["O", 0.607, 0.8813, 0.361], ["O", 0.9768, 0.1075, 0.7462], ["Si", 0.4003, 0.6084, 0.4078], ["Si", 0.5006, 0.4772, 0.1114], ["Si", 0.7723, 0.2684, 0.1548], ["O", 0.9952, 0.9601, 0.9064], ["O", 0.9029, 0.0157, 0.3313], ["O", 0.8999, 0.4215, 0.6978], ["O", 0.5205, 0.9314, 0.1795], ["O", 0.1766, 0.0633, 0.797], ["O", 0.8392, 0.093, 0.927], ["O", 0.4514, 0.8554, 0.5191], ["O", 0.9107, 0.9883, 0.1102], ["O", 0.5499, 0.8397, 0.9795], ["O", 0.4314, 0.0322, 0.0134], ["O", 0.7238, 0.2348, 0.0323], ["O", 0.4483, 0.2256, 0.9376], ["O", 0.5672, 0.1354, 0.6036], ["O", 0.0906, 0.9301, 0.3717], ["Si", 0.558, 0.8016, 0.4561], ["O", 0.7702, 0.5348, 0.3249], ["O", 0.1206, 0.2517, 0.17], ["Ti", 0.6873, 0.7834, 0.8937], ["Ti", 0.4492, 0.6997, 0.9708], ["O", 0.1359, 0.1551, 0.6059], ["O", 0.8339, 0.4096, 0.4916], ["O", 0.9722, 0.0257, 0.5363], ["O", 0.3478, 0.1091, 0.6522], ["O", 0.24, 0.7006, 0.7031], ["O", 0.8485, 0.2987, 0.8615], ["O", 0.4707, 0.6045, 0.076], ["O", 0.8054, 0.4006, 0.1567], ["O", 0.687, 0.2569, 0.2574], ["O", 0.9288, 0.6083, 0.4534], ["O", 0.5792, 0.4588, 0.7894], ["O", 0.6389, 0.6243, 0.6627], ["O", 0.3666, 0.8285, 0.0546], ["Si", 0.77, 0.2033, 0.9096], ["Si", 0.2316, 0.8147, 0.0753], ["O", 0.3186, 0.1927, 0.1216], ["O", 0.3325, 0.6639, 0.888], ["O", 0.4023, 0.2779, 0.5277], ["O", 0.3892, 0.414, 0.1544], ["Si", 0.0886, 0.2655, 0.0404], ["O", 0.1969, 0.8875, 0.1829], ["Si", 0.7341, 0.5112, 0.1967], ["Si", 0.0547, 0.0811, 0.8498], ["Si", 0.8491, 0.3397, 0.6017], ["Si", 0.8728, 0.9809, 0.9825], ["O", 0.2136, 0.508, 0.7683], ["O", 0.2887, 0.3174, 0.3386], ["O", 0.9137, 0.5082, 0.9025], ["O", 0.9143, 0.8296, 0.4511], ["O", 0.7736, 0.6037, 0.109], ["Si", 0.06, 0.8332, 0.8969], ["O", 0.6608, 0.7955, 0.5374], ["O", 0.7219, 0.0081, 0.2169], ["Si", 0.3043, 0.6075, 0.7653], ["Si", 0.9338, 0.3984, 0.826], ["O", 0.8651, 0.1809, 0.1888]]}, "run_times": ["r²SCAN and HSE06 on the channel's crystal in our DFT code (4 atoms): 11 s on 16 vCPUs (Intel Xeon).", "melt, quench and vibrations of the glass with PET-MAD, 6 runs (120 atoms): 1,881 to 2,859 s each on 4 vCPUs (AMD EPYC).", "r²SCAN relaxation of the glass in our DFT code, 6 runs (120 atoms): 203 to 392 s each on 16 vCPUs (AMD EPYC).", "levels of the glass in our DFT code, once with HSE06 and twice with dielectric-dependent PBE0, 6 runs (120 atoms): 291 to 526 s each on 16 vCPUs (AMD EPYC, Intel Xeon).", "melt and quench of the insulator on the channel with PET-MAD, 10 runs (297 atoms): 1,023 to 2,937 s each on 16 vCPUs (AMD EPYC, Intel Xeon).", "r²SCAN relaxation of the stack in our DFT code, 10 runs (387 atoms): 346 to 816 s each on 16 vCPUs (AMD EPYC, Intel Xeon)."]}